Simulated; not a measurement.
{"formula": "Li8N2Te", "space_group": "I4_1md", "property": "point defect", "of": {"defect": "interstitial Te"}, "method": {"name": "HSE06 supercell at one k-point, with the atoms held where r²SCAN left them after a search in PBEsol, and corrected for its size", "program": "VASP 6.6.1, with our DFT code for the band gap and the permittivities, and pydefect 0.10.1 for the correction"}, "notes": ["Charges from 0 to −2 were calculated, in a supercell of 88 atoms whose images lie 10.1 Å apart. There, at one mean-value k-point, away from Γ, VASP relaxed twelve defect structures with PBEsol, and then, with r²SCAN, the best at each charge that the defect held. A relaxation stops, often at its first step in the second functional, once it is predicted to gain under 4 meV more in the first or 8 meV in the second, and that gain is counted. One that runs out of steps may have up to 50 meV left. The size correction (after Kumagai and Oba) uses a static permittivity of 14.9 to 15.2 by axis.", "Each charge's spin was chosen at a k-point that splits degenerate levels, and in PBEsol unless another came close there, so a higher one may be the true one. Only its likeliest places were calculated, so a lower one may have been missed. Only the nearest neighbours are listed, so longer bonds may be left out.", "The remaining notes are on the crystal's structure and ground state.", "The gap in r²SCAN is typically 20 to 30% too narrow, by our tests."], "caution": "Some of these results are doubtful; see the notes after them.", "values": {"host_band_gap_eV": 3.39, "stable_charges": [0, -1, -2], "further_charges_may_be_stable": true, "transition_levels": [{"charges": "0/-1", "above_valence_band_eV": 2.14, "below_conduction_band_eV": 1.25}, {"charges": "-1/-2", "above_valence_band_eV": 2.23, "below_conduction_band_eV": 1.16}]}, "structure": {"cell": {"a": 7.167, "c": 10.191}, "sites": [["Li", "4a", 0, 0, 0], ["Li", "4a", 0, 0, 0.4178], ["Li", "8b", 0, 0.1542, 0.1845], ["Li", "16c", 0.1861, 0.2456, 0.5476], ["N", "8b", 0, 0.269, 0.3759], ["Te", "4a", 0, 0, 0.7296]], "relaxed_in": "r²SCAN", "starting_structure": "a calculated one from the Materials Project"}, "ground_state": {"method": "r²SCAN", "program": "our DFT code", "energy_above_hull_meV_per_atom": 0, "magnetic_order": "none"}, "notes_on_the_results": {"notes": ["VASP then ran HSE06 on four of the defect's structures and on the perfect cell, with the atoms held. Those are the states that were stable in r²SCAN or might become so, and the hybrid hasn't tested any other charge. The valence-band top is the perfect cell's highest level, moved by r²SCAN's step from its k-point to the true top, and the gap of 3.4 eV is HSE06's by our DFT code. These values leave out spin–orbit coupling, which narrows the ground state's gap by 0.04 eV.", "As the Fermi level rises through the gap, the defect's charge goes from 0 to −1, then −2. (0/−1) lies 2.14 eV above the valence-band top and 1.25 eV below the conduction-band bottom. (−1/−2) lies 2.23 eV above the valence-band top and 1.16 eV below the conduction-band bottom. No positive state was found to be stable in the gap.", "Counting from the valence-band top, the study from r²SCAN's energies, in the same gap, has (0/−1) at 2.17 eV; (−1/−2) at 2.35 eV.", "At a charge of −2, it has 7 Li at 2.53 to 2.96 Å, and one Te atom has moved 1.5 Å away from it. At a charge of −1, with one unpaired electron and 67% of the atoms' spin on two Te, it has 7 Li at 2.54 to 2.98 Å and 1 Te at 2.87 Å, and one Te atom has moved 1.5 Å away from it. At a charge of 0, it has 7 Li at 2.51 to 2.87 Å and 1 Te at 2.76 Å, and one Te atom has moved 1.1 Å away from it.", "At a charge of 0, HSE06 leaves a force of 0.7 eV/Å, net of any in the perfect cell, on an atom, so that state might gain up to some tenths of an eV by relaxing.", "No run was made at a positive charge, since the search stops where PBEsol shows no level of the defect's own for more holes, so such a state isn't ruled out.", "The charge −1 is stable by only 0.04 eV, which is within this method's error, so it may not be stable at all. HSE06 often makes so wide a gap too narrow, by a few tenths of an eV or, in the widest, by over 2 eV, so levels may lie further from one edge or both than is given, and one just inside the true gap may be missed."], "on_the_method": {"known_error": "This sort of defect wasn't checked systematically, but donors' levels deeper than 0.1 eV were 0.3 eV from measured ones on average, and anion vacancies' 0.5 eV."}}, "run_times": {"this_property": ["Our DFT code, r²SCAN single point (22 atoms, 75 k-points): 12 s on 4 vCPUs (AMD EPYC).", "Our DFT code, HSE06 single point with band energies (22 atoms, 75 k-points, bands at 4 k-points): 1.8 min on 16 vCPUs (AMD EPYC).", "Our DFT code, r²SCAN single point with band energies (22 atoms, 75 k-points, bands at 4 k-points): 11 s on 4 vCPUs (AMD EPYC).", "Our DFT code, r²SCAN DFPT Γ-point phonons, permittivity and Born charges with their ground state (22 atoms, 75 k-points, further k-points of its own for the field's response): 39 s on 16 vCPUs (AMD EPYC).", "pydefect, finite-size charge corrections, 15 runs: 2 to 7 s each on 4 vCPUs (AMD EPYC), summing to 53 s.", "Its runs, timed or not, include those on the perfect crystal, and the semilocal search for the defect's structures."]}}